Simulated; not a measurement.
{"formula": "BaVF6", "space_group": "P-1", "property": "lattice thermal conductivity", "of": {"temperature_K": 300}, "method": {"name": "the phonons' Boltzmann equation with three-phonon, four-phonon and isotope scattering but none by spins, and wave-like tunnelling between branches, on forces from r²SCAN+U", "program": "The DFT code, phono3py 4.13 and FourPhonon 1.3, with our own scripts for the force constants", "known_error": "Our test against measurement left out runs that failed such a check."}, "notes": ["The crystal is taken as perfectly ordered, and any mixing of its elements on one kind of site, as in a solid solution, would usually lower the conductivity, and greatly if their masses differ widely.", "The forces are those of the ferromagnetic state that was calculated, at 0 K. Heat that the spins carry is left out, and so is their scattering of phonons. That scattering would lower the lattice's part, above all where the spins are disordered. In our test at 300 K, MnF₂, MnO and MnTe, and NiO and Fe₂O₃ with a U, came out at 0.7 to 1.4 times their measured conductivities, but Cr₂O₃ at 3.4 times.", "An element's sites are numbered in the order in which the structure lists them.", "Wavevectors q are in the reciprocal axes of the conventional cell.", "The remaining notes are on the crystal's structure and ground state.", "In our tests on five chlorides and bromides, the gap in r²SCAN with a U was up to 1.5 eV too narrow. We have tested no fluoride, whose gap may be several eV too narrow.", "r²SCAN+U can choose the wrong magnetic order, or give one to a crystal that really has none.", "A U can give moments to a compound with one d electron that really has none, as it does the metal SrVO₃, and VO₂, whose ions really pair.", "With a U, an order of the d orbitals can distort a crystal far more than it really does."], "caution": "Some of these results are doubtful; see the notes after them.", "values": {"conductivity_W_per_m_K": null}, "structure": {"cell": {"a": 4.8, "b": 4.819, "c": 4.965, "alpha": 97.98, "beta": 98.12, "gamma": 98.08}, "sites": [["Ba", "1a", 0, 0, 0], ["V", "1h", 0.5, 0.5, 0.5], ["F", "2i", 0.1991, 0.2696, 0.5763], ["F", "2i", 0.2604, 0.5737, 0.1971], ["F", "2i", 0.4234, 0.8065, 0.7354]], "relaxed_in": "r²SCAN+U (U = 1 eV on V)", "starting_structure": "a calculated one, made by putting other elements into a structure from the Materials Project or the Crystallography Open Database and relaxing it with the learned potential PET-OMat"}, "ground_state": {"method": "r²SCAN+U", "program": "dft", "energy_above_hull_meV_per_atom": 0, "magnetic_order": "ferromagnetic", "kind_of_order_is_decided_in_this_method": false}, "notes_on_the_results": {"notes": ["Those differ slightly, which adds to the error of any difference between the runs, and can by itself fail a check.", "The conductivity isn't settled, since the fitted force constants miss the cubic forces by 28.1%, where the limit is 25%. That is a failure of the fit, which in a magnet or a metal can come of the electrons changing their state as the atoms move.", "The solution itself came to 1.40 W/(m K), as a mean over directions. That and the figures below may be far off, and count as no values. The force constants were fitted to the forces in 178 randomly displaced supercells, with Born charges found by perturbation theory with PBEsol+U, on the crystal as relaxed in that, with a U of 2.4 eV on V.", "By direction, the solution came to 1.42 W/(m K) along a, 1.42 along b and 1.33 along c, and its principal values are 1.29, 1.39 and 1.53. The lowest lies 28° from c.", "The heat capacity is 2.52 MJ/(m³ K). In displacements as large as classical thermal motion's, the cubic forces are 20% of the harmonic ones. The strongest bonds set that figure, which says little of a loosely held atom. Over all the modes, most of which carry little heat, the phonons' widths are on average 7.2% of their frequencies. Four-phonon collisions make 25% of the scattering of those that carry the heat.", "Half of the heat is carried by phonons below 64 cm⁻¹, and nine tenths below 423, in a spectrum that reaches 705 and whose widest gap runs from 473 to 539. Half is carried by free paths of over 3.0 nm, in modes that hold 3.7% of the heat capacity. Half is carried by phonons that are faster than 2.1 km/s, and half by those that live longer than 1.4 ps. These medians follow whichever modes still carry the heat, so more scattering can raise them.", "By frequency, in steps of 100 cm⁻¹ from zero, the shares of the heat are 70, 13, 5, 1, 5 and 3%, with 3% above 600. By branch, counted from the lowest at each wavevector, the first 6 carry 23, 23, 16, 6, 4 and 3%, and the other 18 together 25%.", "These are the 8 modes with the largest shares of the heat on this mesh of 1,331 wavevectors, each with its number of equivalent wavevectors, its frequency, speed and lifetime, and their joint share: branch 1 at q = (1/11, 0, 0), ×2, 15 cm⁻¹, 2.4 km/s, 20 ps, 1.1%; branch 2 at q = (0, 1/11, 0), ×2, 19 cm⁻¹, 3.1 km/s, 10 ps, 0.9%; branch 3 at q = (0, 1/11, 0), ×2, 25 cm⁻¹, 4.1 km/s, 5.8 ps, 0.9%; branch 3 at q = (0, 0, 1/11), ×2, 23 cm⁻¹, 3.9 km/s, 6.3 ps, 0.9%; branch 2 at q = (0, 0, 1/11), ×2, 16 cm⁻¹, 2.6 km/s, 14 ps, 0.9%; branch 2 at q = (1/11, 0, 0), ×2, 19 cm⁻¹, 2.9 km/s, 10 ps, 0.8%; branch 1 at q = (0, 0, 1/11), ×2, 14 cm⁻¹, 2.6 km/s, 12 ps, 0.7%; branch 3 at q = (1/11, 0, 0), ×2, 23 cm⁻¹, 3.9 km/s, 4.5 ps, 0.7%. The modes nearest Γ also stand for the longer waves that the mesh misses, so their shares, and those of the lowest frequencies, depend on the mesh. The four-phonon rates are sampled at random, so the lifetime and share of a mode that is scattered mostly that way can be far off.", "It would be 32% higher without four-phonon scattering, the same with one isotope of each element, and the same by relaxation times. Tunnelling between modes gives 23% of it, or 0.33 W/(m K), which is left out of the shares of the heat above. Our own correction for the longest sound waves, which phono3py's mesh samples poorly, gives 5% of the conductivity. In grains of 100 nm, whose walls scatter every phonon, it is 1.34 W/(m K), or 96% as much. That includes 0.33 W/(m K) of tunnelling, which was calculated again with the walls' scattering added to the modes' widths. Of the heat in those grains, tunnelling aside, half is carried below 67 cm⁻¹ and nine tenths below 429, and the lowest three branches carry 59%. With tunnelling, the conductivity within such a grain is 1.35 W/(m K) along a, 1.35 along b and 1.26 along c. Tunnelling isn't calculated again for the mean values without four-phonon scattering and with one isotope of each element, but is held at 0.33 W/(m K).", "By the fitted force constants, the lowest optical mode at Γ is 55 cm⁻¹, with 100% of its kinetic energy on F (37% on F1 and 33% on F3); and the lowest mode of the waves that double the cell, at q = (1/2, 0, 0), is 47 cm⁻¹, with 69% of its kinetic energy on Ba and 31% on F (14% on F2 and 13% on F1). A mode can be low because its atoms are heavy, so these shares needn't show which atom is held most loosely.", "At 300 K its phonons are strongly damped. Heat then also shifts their frequencies, which is left out, and can change the value by a third or more.", "A separate calculation of its harmonic spectrum, by frozen waves, found no imaginary mode at its own wavevectors.", "The remaining notes are on the crystal's structure and ground state.", "The crystal's relaxation began in space group R-3 with 8 atoms in the primitive cell, and didn't keep that symmetry.", "The magnetic order is undecided, since the lowest states are too close to rank with confidence.", "The gap depends on the order: in r²SCAN+U and on the same k-points, another state, with opposed spins and no net moment, has a gap that is 0.11 eV wider."]}, "run_times": {"this_property": ["Drawing of randomly displaced supercells: 2 s on 4 vCPUs (AMD EPYC).", "r²SCAN+U single point, 181 runs (spin-polarised): from 15 s (24 atoms, 18 k-points) to 2.1 min (40 atoms, 36 k-points) on 16 vCPUs (AMD EPYC), summing to 1.9 h.", "r²SCAN+U single point (40 atoms, 16 k-points, spin-polarised): 11 min on 16 vCPUs (AMD EPYC).", "PBEsol+U single point, 4 runs (8 atoms, spin-polarised): from 6 s (48 k-points, light settings) to 12 s (96 k-points) on 4 vCPUs (AMD EPYC), summing to 35 s.", "PBEsol+U search for the lowest filling of the orbitals, 2 runs (8 atoms, 3×3×3 k-mesh, spin-polarised, light settings): 5 to 35 s each on 4 vCPUs (AMD EPYC).", "PBEsol+U relaxation, 2 runs (8 atoms, spin-polarised): 19 s (392 k-points, 2 steps) and 22 s (96 k-points, 13 steps) on 16 vCPUs (AMD EPYC).", "PBEsol+U single point with band energies, 3 runs (8 atoms, 392 k-points, spin-polarised): from 12 s (bands at 52 k-points) to 15 s (bands at 305 k-points) on 16 vCPUs (AMD EPYC), summing to 40 s.", "PBEsol+U DFPT permittivity and Born charges with their ground state (8 atoms, 240 k-points, further k-points of its own for the field's response, spin-polarised): 84 s on 16 vCPUs (AMD EPYC).", "phono3py and FourPhonon, phonon Boltzmann transport with three-phonon scattering and randomly sampled four-phonon processes, after a fit of force constants to given forces (8 atoms, 1,331 three-phonon q-points): 9.0 min on 16 vCPUs (AMD EPYC).", "Together these used 37 vCPU-hours."]}}